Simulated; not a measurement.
{"formula": "TiNb5Mo6", "space_group": "Immm", "property": "Bader charges", "method": {"name": "r²SCAN, with Bader's analysis of the density", "program": "our DFT code", "known_error": "In our tests on over 100 crystals, our DFT code's and VASP's mean charges of an element differed by 0.01 e in the median, and by about 0.3 e at most, in perchlorates, where our DFT code's match a calculation with all the electrons."}, "notes": ["Sites are numbered by element in the order of the structure's list, and are given only where an element's atoms differ by 0.05 e or more.", "A Bader charge is not an oxidation state: in a salt it's usually smaller, and in an alloy it also counts how the atoms share the space.", "Our own script averages the atoms' charges, and gives any maximum of the density on a bond between two like atoms of a non-metal or metalloid to those atoms.", "Electrons between the atoms, as in an electride, count as an atom's unless the density has a maximum there."], "values": {"mean_charges_e": {"Ti": 1.17, "Nb": 0.54, "Mo": -0.64}, "charges_of_unlike_sites_e": {"Mo1": -0.68, "Mo2": -0.62}, "mean_basin_volumes_Å3": {"Ti": 10.4, "Nb": 15.1, "Mo": 18.7}}, "structure": {"cell": {"a": 4.536, "b": 6.42, "c": 13.607}, "sites": [["Ti", "2a", 0, 0, 0], ["Nb", "2d", 0.5, 0, 0.5], ["Nb", "4i", 0, 0, 0.3332], ["Nb", "4j", 0.5, 0, 0.1647], ["Mo", "4h", 0, 0.2494, 0.5], ["Mo", "8l", 0, 0.2504, 0.1668]], "relaxed_in": "r²SCAN", "starting_structure": "a calculated one from the Alexandria database"}, "ground_state": {"method": "r²SCAN", "program": "our DFT code", "energy_above_hull_meV_per_atom": 17, "magnetic_order": "none"}, "run_times": {"this_property": ["Our DFT code, r²SCAN single point with Bader charges (12 atoms, 480 k-points): 18 s on 16 vCPUs (AMD EPYC)."]}}